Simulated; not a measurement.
{"formula": "CaLa3Fe4O12", "space_group": "Pm", "property": "Bader charges", "method": {"name": "r²SCAN+U (U = 2.5 eV on Fe), with Bader's analysis of the density", "program": "our DFT code", "known_error": "In our tests on over 100 crystals, our DFT code's and VASP's mean charges of an element differed by 0.01 e in the median, and by about 0.3 e at most, in perchlorates, where our DFT code's match a calculation with all the electrons."}, "notes": ["A Bader charge is not an oxidation state: in a salt it's usually smaller, and in an alloy it also counts how the atoms share the space.", "Our own script averages the atoms' charges, and gives any maximum of the density on a bond between two like atoms of a non-metal or metalloid to those atoms.", "Electrons between the atoms, as in an electride, count as an atom's unless the density has a maximum there.", "The remaining notes are on the crystal's structure and ground state.", "r²SCAN+U can choose the wrong magnetic order, or give one to a crystal that really has none."], "caution": "The crystal's structure or ground state is in some doubt; see the notes after the results.", "values": {"mean_charges_e": {"Ca": 1.62, "La": 2.16, "Fe": 1.91, "O": -1.31}, "mean_basin_volumes_Å3": {"Ca": 11.9, "La": 17.2, "Fe": 7.1, "O": 12.1}}, "structure": {"cell": {"a": 5.494, "b": 7.836, "c": 5.514, "beta": 89.35}, "sites": [["Ca", "1a", 0.0026, 0, -0.0059], ["La", "1a", 0.487, 0, 0.5024], ["La", "1b", 0.4968, 0.5, 0.5621], ["La", "1b", 0.986, 0.5, 0.0605], ["Fe", "2c", 0.4921, 0.2444, 0.0316], ["Fe", "2c", 0.9921, 0.2453, 0.5317], ["O", "1a", 0.5747, 0, 0.0446], ["O", "1a", 0.9208, 0, 0.5572], ["O", "1b", 0.0609, 0.5, 0.5179], ["O", "1b", 0.4218, 0.5, 0.0262], ["O", "2c", 0.2086, 0.2072, 0.2475], ["O", "2c", 0.2768, 0.216, 0.7473], ["O", "2c", 0.7095, 0.2881, 0.3153], ["O", "2c", 0.7706, 0.2912, 0.8115]], "relaxed_in": "r²SCAN+U (U = 2.5 eV on Fe)", "starting_structure": "a calculated one from the Materials Project"}, "ground_state": {"method": "r²SCAN+U", "program": "our DFT code", "energy_above_hull_meV_per_atom": 10, "magnetic_order": "antiferromagnetic"}, "notes_on_the_results": {"notes": ["The remaining notes are on the crystal's structure and ground state.", "The ground state's Fermi level lies about 0.4 eV below a gap of about 1.6 eV, with 2 holes between them for every 40 atoms. A functional without exact exchange, or a high symmetry, can spread out a carrier that the real crystal traps.", "The crystal comes out as a metal with its U, which suits insulators: a U favours moments, and an order of charges or orbitals that would open a gap can be missed."]}, "run_times": {"this_property": ["Our DFT code, r²SCAN+U single point with Bader charges (40 atoms, 200 k-points, spin-polarised): 3.2 min on 16 vCPUs (AMD EPYC)."]}}